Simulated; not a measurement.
{"formula": "TiMnGa5", "space_group": "P4/mmm", "property": "magnetocrystalline anisotropy and orbital moments", "method": {"name": "r²SCAN with spin–orbit coupling, in the projected form, by second variation, summed by tetrahedra", "program": "dft", "known_error": "On 20 ferromagnetic metals in our tests, given their measured structures and orders, it had the measured easy direction for 16 and the anisotropy constant within a factor of two for 10, but another order can reverse its sign. r²SCAN has no unique form for spins that can tilt. On 60 random magnets with small cells, in the DFT code but with smearing, older PAW data and coarser k-meshes, the spin–orbit part in its multicollinear form, which we trust less, differed from the projected form's by a median of 21%, and had the other sign for 6. In the projected form, second variation came within 10% of self-consistent runs for 56 of the 58 of those that had both."}, "notes": ["The anisotropy is for 0 K, and includes the dipolar energy. We haven't tested the orbital moments against measurements.", "An element's sites are numbered as they come in the structure.", "The remaining notes are on the crystal's structure and ground state.", "r²SCAN can give a metal moments that are too large, or that the real one lacks, and can choose the wrong order."], "caution": "The crystal's structure or ground state is in some doubt; see the notes after the results.", "structure": {"cell": {"a": 3.977, "c": 6.928}, "sites": [["Ti", "1a", 0, 0, 0], ["Mn", "1b", 0, 0, 0.5], ["Ga", "1c", 0.5, 0.5, 0], ["Ga", "4i", 0, 0.5, 0.2848]], "relaxed_in": "r²SCAN", "starting_structure": "a calculated one from the Alexandria database"}, "values": {"anisotropy_constant_MJ_per_m3": -0.25, "anisotropy_energy_meV_per_magnetic_atom": -0.17, "easy_plane_at_right_angles_to": "c", "direction_is_clear_of_the_k_point_error": true, "orbital_moments_μB": {"spins along c": {"Mn": 0.01}, "spins along a": {"Mn": 0.022}}}, "ground_state": {"method": "r²SCAN", "program": "dft", "energy_above_hull_meV_per_atom": 63, "magnetic_order": "antiferromagnetic", "kind_of_order_is_decided_in_this_method": false}, "notes_on_the_results": {"notes": ["In the calculated order, spins are parallel out to 5.62 Å, and opposed in all of the Mn–Mn pairs at 6.93 Å and in none at 7.95 Å. The real crystal's pattern can be another.", "Spin–orbit coupling is added to the collinear state by second variation. In r²SCAN the spin moments within atomic spheres are Mn ±2.74, Ga2 ±0.04 μB.", "The spins lie in the plane at right angles to c. Along c they cost 0.174 meV per magnetic atom more, so K = −0.254 MJ/m³, to within about 0.010 from the k-points and how they are summed.", "In meV per magnetic atom, the energy along a less that along c is made of −0.148 from spin–orbit coupling in second variation with smearing, +0.014 from removing the smearing and −0.040 from the dipolar fields between the atoms (without a sample's shape). Half the change in each element's spin–orbit energy is Ti −0.027, Mn −0.148, Ga +0.027. That splits what two elements cause together equally between them, and would add up to the first part if second order were exact.", "Orbital moments are means over a site's atoms, projected on orthogonalised (Löwdin) atomic orbitals, in second variation, and positive where parallel to the atom's spin.", "The dipolar part is summed over the spin density of the run without spin–orbit coupling. It leaves out each atom's field on itself, taking an atom to be all the points that lie nearest to it. With touching spheres as the atoms, it would be −0.042 meV per magnetic atom, in place of −0.040.", "In its projected form, r²SCAN sees the spin density only along the direction that is being tested, so a tilt of the spins away from that direction has no exchange field.", "The finest k-mesh has 1,600 points. The directions' energies are summed on it by tetrahedra, which have no smearing but converge more slowly with the k-mesh. The density, the spin and orbital moments and the elements' shares have a Gaussian smearing of 0.1 eV. The PAW data and the cutoff, of 528 eV, are the defaults of the DFT code.", "The remaining notes are on the crystal's structure and ground state.", "The magnetic order is undecided, since the lowest states are too close to rank with confidence."]}, "run_times": {"this_property": ["r²SCAN single point (14 atoms, 200 k-points, spin-polarised): 21 s on 4 vCPUs (Intel Xeon).", "NumPy and SciPy, dipolar sum over the spin density: 7 s on 4 vCPUs (Intel Xeon).", "r²SCAN single point with force-theorem magnetic anisotropy, continued from the converged state (14 atoms, 200 k-points, 1,600-point k-mesh for the non-self-consistent bands, spin-polarised): 3.2 min on 4 vCPUs (Intel Xeon).", "Together these used 15 vCPU-minutes."]}}